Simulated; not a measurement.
{"formula": "K3PdRh3O8", "space_group": "R-3m", "property": "refractive index and optical absorption", "method": {"name": "r²SCAN by independent particles, moved to HSE06's gap, without excitons, local fields, phonons or spin–orbit coupling", "program": "dft"}, "notes": ["The onsets share the error of HSE06's gap. In our tests on 13 compounds of Ru, Rh or Os without moments, to which it gave under 2.3 eV, HSE06's gap was always wider than the measured one, by 0.35 eV on average.", "Coordinates of k are in the reciprocal axes of the conventional cell."], "caution": "Some of these results are doubtful; see the notes after them.", "structure": {"cell": {"a": 6.255, "c": 17.679}, "sites": [["K", "9d", 0.5, 0, 0.5], ["Pd", "3a", 0, 0, 0], ["Rh", "9e", 0.5, 0, 0], ["O", "6c", 0, 0, 0.2765], ["O", "18h", 0.1674, 0.8326, 0.6109]], "relaxed_in": "r²SCAN", "starting_structure": "a calculated one from the Alexandria database"}, "values": {"refractive_index_at_long_wavelengths": 2.46, "electronic_permittivity": 6.04, "refractive_index_at_589_nm": 3.08, "refractive_index_at_589_nm_by_polarisation": {"across c": 3.44, "along c": 2.22}, "birefringence_at_long_wavelengths": 0.567, "birefringence_at_589_nm": 1.211, "abbe_number": null, "onset_of_direct_absorption_at_1_per_μm_eV": 2.03, "onset_above_band_gap_eV": 0.05, "onset_of_direct_absorption_at_10_per_μm_eV": 2.21, "direct_absorption_at_589_nm_per_μm": 3.2, "efficiency_of_an_ideal_solar_cell_0.5_μm_thick_by_direct_absorption_percent": 21.3}, "ground_state": {"method": "r²SCAN", "program": "dft", "energy_above_hull_meV_per_atom": 10, "magnetic_order": "none"}, "notes_on_the_results": {"notes": ["The shift to HSE06's gap, of 1.16 eV, is probably set by d or f levels. It would then be false for the other transitions, and this spectrum far from the real one.", "Every transition is moved up by 1.16 eV, which makes the least direct gap 2.02 eV, as in HSE06. The band gap in HSE06 is 1.97 eV, and without phonons nothing is absorbed between the two.", "The transition across r²SCAN's least direct gap, at the zone-boundary point k = (0, 0.5, 1), is weak: its Kane energy 2|p|²/m is 0.02 eV, as a mean over polarisations. The first transition at that point whose mean Kane energy is 1 eV or more lies 2.48 eV higher.", "Up to 9 eV, the mean ε₂, smoothed by 0.1 eV, has 5 peaks, of which the lowest in energy and the most prominent are 4.3 at 2.4 eV, 6.5 at 4.7 eV, 7.8 at 6.2 eV and 6.7 at 8.1 eV.", "Light of 589 nm lies above the direct gap, so the index there is the real part of a complex one, which we haven't tested and which can change fast with the wavelength. The mean index doesn't rise from 656 nm to 486, where it is 2.79 and 2.25, so it has no Abbe number.", "Sunlight (AM1.5G) offers 15.2 mA/cm² above the band gap of 1.97 eV, of which a film 500 nm thick on a mirror, with no reflection at its front, absorbs 13.9. With only the radiative loss of a perfect absorber with that gap, a film's efficiency would be 21.3%. That is as uncertain as the absorption near the edge.", "The shift exceeds the gap that it corrects, so the strength of the absorption near the edge is uncertain.", "The remaining notes are on the crystal's structure and ground state.", "In our tests on compounds of Rh, Ir, Pd, Pt or Au with oxygen or a halogen, so narrow a gap in r²SCAN was typically 45 to 65% narrower than HSE06's, which may itself be too wide."], "on_the_method": {"known_error": "In our test on pyrite, in which so large a shift was set by d levels, this method put the edge of absorption over 1 eV too high."}}, "run_times": {"this_property": ["HSE06 single point with band energies (15 atoms, 108 k-points, bands at 3 k-points): 73 s on 16 vCPUs (Intel Xeon).", "r²SCAN single point with independent-particle optics (15 atoms, 196 k-points, 136 bands, k·p interpolation between the k-points): 1.7 min on 4 vCPUs (Intel Xeon).", "r²SCAN single point with independent-particle optics (15 atoms, 196 k-points, 1 k-point for the optics, 40 empty bands): 34 s on 4 vCPUs (Intel Xeon).", "Together these used 29 vCPU-minutes."]}}